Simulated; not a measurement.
{"formula": "SrMg4Ga2", "space_group": "Cmmm", "property": "plasma frequency and Fermi velocity", "method": {"name": "r²SCAN", "program": "The DFT code and BoltzTraP2 26.3.1", "known_error": "In our tests on 28 metals, its plasma frequencies missed the measured ones by 13% in the median and were mostly too high, most of all in the magnets Fe and FeSn, at 1.7 and 2.6 times the measured."}, "notes": ["BoltzTraP2 interpolated the bands from 1454 irreducible k-points. The sums over the Fermi surface are at 300 K, without spin–orbit coupling. The plasma frequency is Drude's, unscreened. All electrons are taken to have one mean free path λ, which isn't calculated. Correlations that make electrons heavier are left out."], "structure": {"cell": {"a": 4.556, "b": 16.008, "c": 4.556}, "sites": [["Sr", "2a", 0, 0, 0], ["Mg", "4i", 0, 0.3202, 0], ["Mg", "4j", 0, 0.1794, 0.5], ["Ga", "4j", 0, 0.4214, 0.5]], "relaxed_in": "r²SCAN", "starting_structure": "a calculated one from the Alexandria database"}, "values": {"plasma_frequency_eV": 5.47, "rms_fermi_velocity_1e5_m_per_s": 8.36, "resistivity_times_mean_free_path_1e-16_ohm_m2": 14.3, "lowest_plasma_frequency_eV": 5.02, "highest_plasma_frequency_eV": 5.99, "resistivity_times_mean_free_path_along_best_axis_1e-16_ohm_m2": 12.5, "resistivity_times_mean_free_path_along_worst_axis_1e-16_ohm_m2": 15.7}, "ground_state": {"method": "r²SCAN", "program": "dft", "energy_above_hull_meV_per_atom": 7, "magnetic_order": "none"}, "notes_on_the_results": {"notes": ["The plasma frequency is 5.99 eV along b, 5.35 along a and 5.02 along c, with a root mean square of 5.47. On their own k-mesh, these sums have 0.39 states per eV and atom at the Fermi level.", "The resistivity times λ is 12.5 × 10⁻¹⁶ Ω m² along b, 15.1 along a and 15.7 along c, with a harmonic mean of 14.3."]}, "run_times": {"this_property": ["r²SCAN single point with band energies (7 atoms, 280 k-points, bands at 84 k-points): 13 s on 4 vCPUs (AMD EPYC).", "r²SCAN single point with band energies, 6 runs (7 atoms, 280 k-points): from 10 s (bands at 216 k-points) to 29 s (bands at 1,454 k-points) on 16 vCPUs (AMD EPYC), summing to 95 s.", "BoltzTraP2, band interpolation and Boltzmann transport, 4 runs (7 atoms, 6 bands): from 10 s (84 irreducible k-points) to 18 s (1,454 irreducible k-points) on 4 vCPUs (Intel Xeon), summing to 49 s.", "Together these used 29 vCPU-minutes."]}}